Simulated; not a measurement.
{"formula": "YCoRuB2", "space_group": "I-4m2", "property": "Bader charges", "method": {"name": "r²SCAN, with Bader's analysis of the density", "program": "our DFT code", "known_error": "In our tests on over 100 crystals, our DFT code's and VASP's mean charges of an element differed by 0.01 e in the median, and by about 0.3 e at most, in perchlorates, where our DFT code's match a calculation with all the electrons."}, "notes": ["A Bader charge is not an oxidation state: in a salt it's usually smaller, and in an alloy it also counts how the atoms share the space.", "Our own script averages the atoms' charges, and gives any maximum of the density on a bond between two like atoms of a non-metal or metalloid to those atoms.", "Electrons between the atoms, as in an electride, count as an atom's unless the density has a maximum there.", "The remaining notes are on the crystal's structure and ground state.", "r²SCAN puts the magnetic metals Cr, Fe and Co too low in energy beside many of their compounds, so one that has been made can seem unstable, most of all where that element is among its competing phases."], "structure": {"cell": {"a": 3.737, "c": 9.411}, "sites": [["Y", "2a", 0, 0, 0], ["Co", "2c", 0, 0.5, 0.25], ["Ru", "2d", 0, 0.5, 0.75], ["B", "4e", 0, 0, 0.3395]], "relaxed_in": "r²SCAN", "starting_structure": "a calculated one from the Alexandria database"}, "values": {"mean_charges_e": {"Y": 1.8, "Co": -0.17, "Ru": -0.61, "B": -0.51}, "mean_basin_volumes_Å3": {"Y": 14.6, "Co": 12.1, "Ru": 16.5, "B": 11.3}}, "ground_state": {"method": "r²SCAN", "program": "our DFT code", "energy_above_hull_meV_per_atom": 36, "magnetic_order": "none"}, "run_times": {"this_property": ["Our DFT code, r²SCAN single point with Bader charges (5 atoms, 1,600 k-points): 21 s on 4 vCPUs (AMD EPYC)."]}}